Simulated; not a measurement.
{"series": "on hydroxylated α-Al₂O₃(0001), with 15.3 bridging OH per nm²: first GaL₃ binds at O–H and loses L as HL; then the grafted group loses L as HL to another O–H; and in this step the grafted group loses L as HL to another O–H", "what_changes": "the ligand L", "about": "These values are gathered from the members' own records, and the series may have further members that aren't given here. A pair of members is compared in the methods that have both. The methods disagree on it if two put it in opposite orders, each by more than any stated margin, and it's otherwise too close to tell if one is within that margin. Signs are counted likewise. A percentage is null where the mean size is within the margin. Agreement between methods doesn't show that they're right.", "quantities": [{"quantity": "the barrier from the lowest earlier minimum on the surface to the saddle, in eV", "methods_and_checks": ["Plane-wave PAW DFT on slabs in VASP 6.6.1, with no zero-point terms. A learned potential proposed the structures, r²SCAN+rVV10 converged them, and any other method is a single point on those. This sort of step missed our check against measurements. Against 4 measured apparent activation energies, of silanes with silica's OH and of water with Al–CH₃, with zero-point terms added, r²SCAN+rVV10 was off by 0.27 eV on average (31% of their mean size), and too low in 2. On the same structures the error was 0.26 eV (30%) in HSE06-D3(BJ), 0.28 eV (33%) in rev-vdW-DF2, 0.48 eV (56%) in RPBE. Of 5 differences over 0.3 eV between those cases, r²SCAN+rVV10 had the right sign in 3, and was off by 0.45 eV (55%) on average. One reference was measured in supercritical CO₂, and one is our slope through two measured rates. No barrier of a metal precursor, or on a nitride, was checked. As a rough test of energies, one molecule's ligand exchanges in r²SCAN+rVV10 released this share of a whole cycle's measured heat, which includes the film's condensation: 72% for Al₂O₃. These checks, and any counts of repeated searches, are from calculations in our DFT code, another code. On our DFT code's structures for 81 cases, VASP's barriers and energies differed from that code's by a mean 0.016 eV in r²SCAN+rVV10 (1.4% of their mean size), by 0.009 eV or less in HSE06-D3(BJ) and RPBE (under 1%), and by 0.031 eV in rev-vdW-DF2 (3%). In the 38 quickest of 64 cases that were repeated whole, r²SCAN+rVV10's values differed by a median 0.013 eV (1%). But three of those searches ended with another path or site, and had values up to fourfold, or 1.5 eV, apart. RPBE has no dispersion term, so can put a state that dispersion binds, as it does a large adsorbed molecule, far too high. The methods' agreement is therefore also counted without it."], "members": [{"member": "Et", "r²SCAN+rVV10": 1.56, "HSE06-D3(BJ)": 1.61, "rev-vdW-DF2": 1.53, "RPBE": 1.65}, {"member": "Me", "r²SCAN+rVV10": 1.61, "HSE06-D3(BJ)": 1.66, "rev-vdW-DF2": 1.57, "RPBE": 1.69}], "agreement": {"margin": 0.03, "all methods but RPBE": {"on_each_member's_sign": {"agree": 2, "disagree": 0}, "on_each_pair's_order": {"agree": 1, "disagree": 0}}, "all methods": {"on_each_member's_sign": {"agree": 2, "disagree": 0}, "on_each_pair's_order": {"agree": 1, "disagree": 0}}, "HSE06-D3(BJ) against r²SCAN+rVV10": {"on_each_member's_sign": {"agree": 2, "disagree": 0}, "on_each_pair's_order": {"agree": 1, "disagree": 0}, "mean_difference": 0.05, "mean_absolute_difference_as_percent_of_the_mean_size": 3.2, "mean_absolute_difference_in_changes_between_members_as_percent_of_their_mean_size": 0.0}, "rev-vdW-DF2 against r²SCAN+rVV10": {"on_each_member's_sign": {"agree": 2, "disagree": 0}, "on_each_pair's_order": {"agree": 1, "disagree": 0}, "mean_difference": -0.035, "mean_absolute_difference_as_percent_of_the_mean_size": 2.2, "mean_absolute_difference_in_changes_between_members_as_percent_of_their_mean_size": 20.0}, "RPBE against r²SCAN+rVV10": {"on_each_member's_sign": {"agree": 2, "disagree": 0}, "on_each_pair's_order": {"agree": 1, "disagree": 0}, "mean_difference": 0.085, "mean_absolute_difference_as_percent_of_the_mean_size": 5.4, "mean_absolute_difference_in_changes_between_members_as_percent_of_their_mean_size": 20.0}}}, {"quantity": "the largest rise on the whole way from the reactants to the products, any desorption included, in eV", "methods_and_checks": ["Plane-wave PAW DFT on slabs in VASP 6.6.1, with no zero-point terms. A learned potential proposed the structures, r²SCAN+rVV10 converged them, and any other method is a single point on those. This sort of step missed our check against measurements. Against 4 measured apparent activation energies, of silanes with silica's OH and of water with Al–CH₃, with zero-point terms added, r²SCAN+rVV10 was off by 0.27 eV on average (31% of their mean size), and too low in 2. On the same structures the error was 0.26 eV (30%) in HSE06-D3(BJ), 0.28 eV (33%) in rev-vdW-DF2, 0.48 eV (56%) in RPBE. Of 5 differences over 0.3 eV between those cases, r²SCAN+rVV10 had the right sign in 3, and was off by 0.45 eV (55%) on average. One reference was measured in supercritical CO₂, and one is our slope through two measured rates. No barrier of a metal precursor, or on a nitride, was checked. As a rough test of energies, one molecule's ligand exchanges in r²SCAN+rVV10 released this share of a whole cycle's measured heat, which includes the film's condensation: 72% for Al₂O₃. These checks, and any counts of repeated searches, are from calculations in our DFT code, another code. On our DFT code's structures for 81 cases, VASP's barriers and energies differed from that code's by a mean 0.016 eV in r²SCAN+rVV10 (1.4% of their mean size), by 0.009 eV or less in HSE06-D3(BJ) and RPBE (under 1%), and by 0.031 eV in rev-vdW-DF2 (3%). In the 38 quickest of 64 cases that were repeated whole, r²SCAN+rVV10's values differed by a median 0.013 eV (1%). But three of those searches ended with another path or site, and had values up to fourfold, or 1.5 eV, apart. RPBE has no dispersion term, so can put a state that dispersion binds, as it does a large adsorbed molecule, far too high. The methods' agreement is therefore also counted without it."], "members": [{"member": "Et", "r²SCAN+rVV10": 1.56, "HSE06-D3(BJ)": 1.61, "rev-vdW-DF2": 1.53, "RPBE": 1.65}, {"member": "Me", "r²SCAN+rVV10": 1.61, "HSE06-D3(BJ)": 1.66, "rev-vdW-DF2": 1.57, "RPBE": 1.69}], "agreement": {"margin": 0.03, "all methods but RPBE": {"on_each_member's_sign": {"agree": 2, "disagree": 0}, "on_each_pair's_order": {"agree": 1, "disagree": 0}}, "all methods": {"on_each_member's_sign": {"agree": 2, "disagree": 0}, "on_each_pair's_order": {"agree": 1, "disagree": 0}}, "HSE06-D3(BJ) against r²SCAN+rVV10": {"on_each_member's_sign": {"agree": 2, "disagree": 0}, "on_each_pair's_order": {"agree": 1, "disagree": 0}, "mean_difference": 0.05, "mean_absolute_difference_as_percent_of_the_mean_size": 3.2, "mean_absolute_difference_in_changes_between_members_as_percent_of_their_mean_size": 0.0}, "rev-vdW-DF2 against r²SCAN+rVV10": {"on_each_member's_sign": {"agree": 2, "disagree": 0}, "on_each_pair's_order": {"agree": 1, "disagree": 0}, "mean_difference": -0.035, "mean_absolute_difference_as_percent_of_the_mean_size": 2.2, "mean_absolute_difference_in_changes_between_members_as_percent_of_their_mean_size": 20.0}, "RPBE against r²SCAN+rVV10": {"on_each_member's_sign": {"agree": 2, "disagree": 0}, "on_each_pair's_order": {"agree": 1, "disagree": 0}, "mean_difference": 0.085, "mean_absolute_difference_as_percent_of_the_mean_size": 5.4, "mean_absolute_difference_in_changes_between_members_as_percent_of_their_mean_size": 20.0}}}, {"quantity": "the reaction energy, in eV", "methods_and_checks": ["Plane-wave PAW DFT on slabs in VASP 6.6.1, with no zero-point terms. A learned potential proposed the structures, r²SCAN+rVV10 converged them, and any other method is a single point on those. This sort of step missed our check against measurements. Against 4 measured apparent activation energies, of silanes with silica's OH and of water with Al–CH₃, with zero-point terms added, r²SCAN+rVV10 was off by 0.27 eV on average (31% of their mean size), and too low in 2. On the same structures the error was 0.26 eV (30%) in HSE06-D3(BJ), 0.28 eV (33%) in rev-vdW-DF2, 0.48 eV (56%) in RPBE. Of 5 differences over 0.3 eV between those cases, r²SCAN+rVV10 had the right sign in 3, and was off by 0.45 eV (55%) on average. One reference was measured in supercritical CO₂, and one is our slope through two measured rates. No barrier of a metal precursor, or on a nitride, was checked. As a rough test of energies, one molecule's ligand exchanges in r²SCAN+rVV10 released this share of a whole cycle's measured heat, which includes the film's condensation: 72% for Al₂O₃. These checks, and any counts of repeated searches, are from calculations in our DFT code, another code. On our DFT code's structures for 81 cases, VASP's barriers and energies differed from that code's by a mean 0.016 eV in r²SCAN+rVV10 (1.4% of their mean size), by 0.009 eV or less in HSE06-D3(BJ) and RPBE (under 1%), and by 0.031 eV in rev-vdW-DF2 (3%). In the 38 quickest of 64 cases that were repeated whole, r²SCAN+rVV10's values differed by a median 0.013 eV (1%). But three of those searches ended with another path or site, and had values up to fourfold, or 1.5 eV, apart. RPBE has no dispersion term, so can put a state that dispersion binds, as it does a large adsorbed molecule, far too high. The methods' agreement is therefore also counted without it."], "members": [{"member": "Et", "r²SCAN+rVV10": 0.53, "HSE06-D3(BJ)": 0.52, "rev-vdW-DF2": 0.45, "RPBE": 0.01}, {"member": "Me", "r²SCAN+rVV10": 0.56, "HSE06-D3(BJ)": 0.55, "rev-vdW-DF2": 0.49, "RPBE": 0.21}], "agreement": {"margin": 0.03, "all methods but RPBE": {"on_each_member's_sign": {"agree": 2, "disagree": 0}, "on_each_pair's_order": {"agree": 0, "disagree": 0, "too_close_to_tell": 1}}, "all methods": {"on_each_member's_sign": {"agree": 1, "disagree": 0, "too_close_to_tell": 1}, "on_each_pair's_order": {"agree": 0, "disagree": 0, "too_close_to_tell": 1}}, "HSE06-D3(BJ) against r²SCAN+rVV10": {"on_each_member's_sign": {"agree": 2, "disagree": 0}, "on_each_pair's_order": {"agree": 0, "disagree": 0, "too_close_to_tell": 1}, "mean_difference": -0.01, "mean_absolute_difference_as_percent_of_the_mean_size": 1.8, "mean_absolute_difference_in_changes_between_members_as_percent_of_their_mean_size": 0.0}, "rev-vdW-DF2 against r²SCAN+rVV10": {"on_each_member's_sign": {"agree": 2, "disagree": 0}, "on_each_pair's_order": {"agree": 0, "disagree": 0, "too_close_to_tell": 1}, "mean_difference": -0.075, "mean_absolute_difference_as_percent_of_the_mean_size": 13.8, "mean_absolute_difference_in_changes_between_members_as_percent_of_their_mean_size": 33.3}, "RPBE against r²SCAN+rVV10": {"on_each_member's_sign": {"agree": 1, "disagree": 0, "too_close_to_tell": 1}, "on_each_pair's_order": {"agree": 0, "disagree": 0, "too_close_to_tell": 1}, "mean_difference": -0.435, "mean_absolute_difference_as_percent_of_the_mean_size": 79.8, "mean_absolute_difference_in_changes_between_members_as_percent_of_their_mean_size": 566.7}}}]}